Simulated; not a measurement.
{"formula": "Rb2IrAgH6", "space_group": "P-3m1", "property": "electric field gradients and quadrupole couplings", "method": {"name": "r²SCAN", "program": "dft", "known_error": "These runs use's own PAW data, which differ from the ground state's."}, "notes": ["The gradients are for atoms at rest. Vzz is the tensor's principal value of largest size. A coupling is the size of eQVzz/h, for the isotope's tabulated quadrupole moment Q (Stone, IAEA, INDC(NDS)-0833, 2021).", "Spin–orbit coupling is left out, which can move the gradients at and beside Ir. In our tests it moved some heavy elements' by next to nothing, and Bi's in Bi₂Se₃ by over half.", "Our tests had no ²H.", "The remaining notes are on the crystal's structure and ground state.", "The gap in r²SCAN is typically 20 to 30% too narrow, by our tests.", "With spin–orbit coupling a gap in r²SCAN is usually too narrow, so it needn't be nearer the real one than the gap without."], "structure": {"cell": {"a": 5.96, "c": 5.358}, "sites": [["Rb", "2d", "1/3", "2/3", 0.2339], ["Ir", "1a", 0, 0, 0], ["Ag", "1b", 0, 0, 0.5], ["H", "6i", 0.1361, 0.8639, 0.8279]], "relaxed_in": "r²SCAN", "starting_structure": "a calculated one from the Alexandria database"}, "values": {"sites": {"Rb": {"Vzz_1e21_V_per_m2": 5.43, "asymmetry": 0.0, "isotope": "87Rb", "quadrupole_coupling_size_MHz": 17.5, "highest_NQR_line_MHz": 8.76}, "Ir": {"Vzz_1e21_V_per_m2": 9.04, "asymmetry": 0.0, "Vzz_axis": "along c", "isotope": "191Ir", "quadrupole_coupling_size_MHz": 178, "highest_NQR_line_MHz": 89.2}, "Ag": {"Vzz_1e21_V_per_m2": -21.8, "asymmetry": 0.0}, "H": {"Vzz_1e21_V_per_m2": 1.15, "asymmetry": 0.04, "isotope": "2H", "quadrupole_coupling_size_MHz": 0.079, "highest_NQR_line_MHz": 0.06}}}, "ground_state": {"method": "r²SCAN", "program": "dft", "energy_above_hull_meV_per_atom": 14, "magnetic_order": "none"}, "notes_on_the_results": {"notes": ["By Löwdin's projections in the DFT code, Ir's d orbitals hold 8.14 electrons, and dxy + dx²−y² − (dxz + dyz)/2 − dz² is +0.06, with z along the axis of Vzz. These counts move charge from anions to cations, so they compare only between sites with like neighbours, and to about 0.03 electron. A positive imbalance makes Vzz more positive, but uneven p orbitals, which aren't counted, often outweigh it.", "The gradient at Ir is less sure than the known error says."]}, "run_times": {"this_property": ["r²SCAN single point with electric field gradients (10 atoms, 336 k-points): 12 s on 4 vCPUs (Intel Xeon).", "r²SCAN single point (10 atoms, 336 k-points): 12 s on 4 vCPUs (Intel Xeon).", "Together these used 96 vCPU-seconds."]}}